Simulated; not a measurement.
{"formula": "Y2AuGa2", "space_group": "C2/m", "property": "optical response and colour of a metal", "method": {"name": "r²SCAN", "program": "dft", "known_error": "In our tests on 21 metals, its reflectance near 633 nm missed the measured one by 4 percentage points in the median, but by 19 to 28 in copper, TiN and AuAl₂, and in an earlier test by 38 in VN."}, "notes": ["The spectrum is that of independent particles, without local fields or spin–orbit coupling. The free electrons' damping isn't calculated, but taken as 0.1 eV. The transitions between bands are smeared by 0.1 eV, and their lifetimes, which would smooth peaks and dips, are left out.", "A reflectance is a flat surface's at normal incidence, and the colour is that of its mirror reflection in daylight. They and ε are means over polarisations. The film is free-standing and has that mean ε, and the sunlight is AM1.5G. The sphere is far smaller than the wavelength, and a value for a range is a mean over photon energy.", "r²SCAN puts the filled d bands of Au too high, so any transitions from them begin too low, in a true metal by some tenths of an eV.", "The lowest plasmon is taken as the first energy at which ε₁ rises through zero with an ε₂ under 2, or under 5 if that zero is sharp. The strongest peak of energy loss can lie far higher. Over 8 eV ε₁ often grazes zero, so the plasmon can be many eV wide, and another zero could have counted. Its energy hasn't been tested against measurement."], "structure": {"cell": {"a": 10.63, "b": 4.398, "c": 10.575, "beta": 117.55}, "sites": [["Y", "4i", 0.0164, 0, 0.3302], ["Y", "4i", 0.186, 0, 0.1085], ["Au", "4i", 0.2724, 0, 0.6628], ["Ga", "4i", 0.3632, 0, 0.4426], ["Ga", "4i", 0.4732, 0, 0.1083]], "relaxed_in": "r²SCAN", "starting_structure": "a calculated one from the Alexandria database"}, "values": {"unscreened_plasma_energy_of_free_electrons_eV": 2.86, "least_unscreened_plasma_energy_over_polarisations_eV": 2.11, "polarisation_of_plasmon_and_onset": "in the direction in which the crystal conducts best", "lowest_plasmon_eV": 13.38, "interband_onset_eV": null, "reflectance_percent": {"450 nm": 40, "550 nm": 45, "633 nm": 53, "650 nm": 54}, "permittivity_at_633_nm": {"ε1": -3.6, "ε2": 15}, "interband_ε2": {"0.5 eV": 53, "0.75 eV": 43, "1 eV": 36, "1.25 eV": 27, "1.5 eV": 23, "2 eV": 14, "3 eV": 11, "5 eV": 9.1}, "plasmonic_quality_−ε1/ε2_at_633_nm": 0.24, "colour_CIELAB": {"L*": 74, "a*": 4, "b*": 7, "C*": 8}, "sunlight_absorbed_by_an_opaque_piece_percent": 46, "daylight_through_a_10_nm_film_percent": 36, "width_of_hyperbolic_range_eV": 0.0, "absorption_of_a_small_sphere_in_water_um2_per_um3": {"400 to 700 nm": 20, "700 to 1350 nm": 6.2}, "mean_interband_ε2_from_800_to_2500_nm": 36}, "ground_state": {"method": "r²SCAN", "program": "dft", "energy_above_hull_meV_per_atom": 17, "magnetic_order": "none"}, "notes_on_the_results": {"notes": ["The free electrons' plasma energy is 2.86 eV (3.7 along b, 2.6 along a and 2.1 perpendicular to the ab plane). The plasmon is given for light polarised in the direction in which the crystal conducts best. That polarisation's ε₁ first rises through zero at 1.84 eV, but with an ε₂ of 12 that is too damped to count as a plasmon. The lowest zero that is sharp, or has little loss, is the plasmon at 13.38 eV.", "For light polarised in the direction in which the crystal conducts best, the ε₂ of the transitions between bands is already over 1 at 0.3 eV, the lowest energy that is looked at, so no onset is given. A clear window, in which it stays under 1 just above the plasmon, is looked for only where the plasmon lies under 5 eV.", "At 633 nm, by axis, ε is −7.6 + 18i along a, −3.9 + 16i perpendicular to the ab plane and 0.63 + 11i along b. Depending on the polarisation, the reflectance runs from 43 to 61%, a contrast of 18 points.", "The absorption of a small sphere of it in water has no strong, clear peak between 0.5 and 5 eV, but rises to 53 μm² per μm³ by 5 eV. The sphere's plasmon needs ε₁ near −3.5 and a small ε₂.", "From 0.3 eV, the lowest energy that is looked at, to 1.23 eV, ε₁ is negative for one polarisation and positive for another, and that is the widest of several such stretches. But to count as hyperbolic it has to be larger in size than ε₂ in both, and no such range is 0.05 eV wide. Within that stretch it comes nearest at 0.51 eV, where ε is −32 + 56i along b and 27 + 54i at 17° from c."]}, "run_times": {"this_property": ["r²SCAN single point with independent-particle optics (10 atoms, 288 k-points, 144-point k-mesh for the optics, 151 bands, k·p interpolation between the k-points): 38 s on 16 vCPUs (AMD EPYC)."]}}